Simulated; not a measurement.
{"material": "amorphous SiO₂/largely crystalline HfO₂ with an oxide layer of 50% Ac and 50% Sn", "family": "dipole layers between amorphous silica and largely crystalline hafnia", "design": {"dopant": "Ac", "codopant": "Sn", "share": 50}, "added_cations_1e14_per_cm2": {"Ac": 3.63, "Sn": 3.63}, "method": "Learned potentials made this structure. NEP89 quenched the two films, and PET-MAD relaxed them, and then, with every mass set to 25 u, melted the middle of the stack at 5000 K, held it at 3200 K for 4.5 ps, cooled it to 1400 K in 9 ps and then to 100 K, and relaxed it. r²SCAN at 500 eV (PAW, Γ point, dipole correction) then relaxed it for up to 12 steps, towards 0.12 eV/Å. Atoms tagged 0 stayed where the potentials put them, and those tagged 2 moved as one body. The undoped stacks' and crystalline oxides' values were calculated beforehand in the DFT code, with the same PAW files. A threshold shift is the vacuum step of a blank, which is the same stack with a layer of HfO₂, less this stack's.", "check_against_measurements": "This method missed its check: for six elements, differences between mean shifts were 0.32 V off, where 0.25 was allowed and predicting no change gives 0.44. That supports a large change's direction, and not its size. The other quantities are unchecked. No measured shift was compared for Ac. No measured shift was compared for Sn.", "limits": "There is no silicon channel, gate metal or fixed charge, and the layer was put at the interface by hand. The potentials have no explicit long-range electrostatics. PET-MAD's energies favour large dipoles more than r²SCAN's do, so it probably exaggerates differences between layers. The slab's free faces can set its gap. The melt's height is fixed by an assumed volume for each oxide, which the added thickness mostly repeats.", "note": "This is one small glass. Its step scatters from glass to glass by 0.6 to 1.2 V, depending on the layer, so only the mean of many is a prediction. A state's shares are as the DFT code divides it among the atoms, and another division would give other shares.", "zero_of_the_shifts": "The blank only adds HfO₂ to HfO₂, which should shift nothing, yet its vacuum step lies 0.26 ± 0.05 V from that of the stack with no layer, for an unknown cause. So the zero of these shifts is unsure by about that much, and those from the blank were mostly more negative than the measured ones.", "threshold_shift_of_all_cells_V": {"mean": -0.503, "standard_error": 0.077, "cells": 111, "mean_from_the_stack_with_no_layer": -0.244}, "r2SCAN": {"vacuum_step_hafnia_less_silica_eV": -1.14, "slab_gap_eV": 2.524, "highest_filled_state_shares": {"O": 0.94, "Si": 0.0, "Hf": 0.06, "Ac": 0.0, "Sn": 0.0}, "lowest_empty_state_shares": {"O": 0.58, "Si": 0.01, "Hf": 0.04, "Ac": 0.01, "Sn": 0.35}, "threshold_shift_V": -0.701, "largest_force_left_eV_per_angstrom": 0.115, "dopants": {"Ac": {"effective_coordination_number": 6.05, "oxygen_bond_angstrom": 2.542, "share_of_its_oxygens_on_Si": 0.29, "share_of_its_oxygens_on_Hf": 0.67}, "Sn": {"effective_coordination_number": 5.03, "oxygen_bond_angstrom": 2.044, "share_of_its_oxygens_on_Si": 0.25, "share_of_its_oxygens_on_Hf": 0.69}}, "Si_O_Si_bridges": 43, "oxygens_on_one_Si": 10, "O_O_bonds": 0}, "structure_from_the_learned_potentials": {"cell_angstrom": [10.5, 10.5, 30.0], "elements": "O Si O Si O O Si Si O Si O Si O O O O Si O O O O Si Si O O O Si O O O O O Si O O O O Si O O O O Si O O Si Si Si O O O Si O O Si O O O O O O Si Si O O O O O Si Si Si Si O Hf O O Hf O O O Hf Hf O O O Hf O Hf O Hf O O Hf O O O O Hf O O O O O Hf Hf O O Hf Hf O O Hf Hf O Hf O O Hf O O O O O O O O Hf O Hf O Hf O O O O O O Hf O O O Hf Hf Hf Ac O O O O O O O Sn O O O O Sn O Ac O Sn Ac O Ac Sn", "tags": "0011100001111100010101111001100101010111011010111111001101100000000000111122222221121211112122221211111121212222222221211112222111221212111121111111111111111111111111", "positions_angstrom": [[10.264, 2.8, 5.614], [2.263, 7.018, 7.159], [7.471, 7.86, 17.321], [9.377, 8.695, 13.994], [4.04, 9.55, 13.211], [3.798, 2.827, 8.404], [10.419, 5.594, 7.654], [8.931, 3.667, 6.123], [3.517, 6.931, 6.156], [3.994, 9.312, 14.842], [5.786, 1.971, 9.968], [4.164, 2.363, 9.897], [9.015, 4.464, 11.432], [5.713, 7.685, 12.598], [2.628, 7.058, 8.739], [5.298, 7.05, 7.98], [6.586, 6.3, 8.572], [9.42, 10.014, 13.058], [7.691, 7.498, 8.637], [8.921, 6.899, 10.852], [1.378, 5.684, 6.976], [0.037, 0.65, 12.658], [6.714, 7.068, 13.696], [8.99, 2.359, 10.004], [0.649, 0.214, 11.211], [4.754, 1.205, 6.462], [3.985, 2.627, 6.799], [5.828, 9.943, 11.161], [1.049, 0.827, 13.863], [5.816, 10.239, 8.433], [1.142, 0.468, 6.245], [5.365, 8.535, 15.236], [9.658, 3.0, 8.684], [3.937, 8.301, 10.775], [2.437, 2.69, 6.251], [5.083, 4.747, 12.575], [10.167, 6.987, 8.431], [7.934, 5.69, 11.215], [3.539, 3.389, 10.961], [9.7, 9.205, 15.551], [7.506, 3.908, 5.337], [1.346, 8.187, 10.68], [5.391, 0.363, 9.899], [3.308, 9.922, 7.555], [9.781, 2.117, 12.476], [5.055, 7.336, 6.392], [0.566, 9.525, 10.124], [9.08, 7.662, 9.424], [6.738, 5.623, 10.095], [7.222, 2.821, 12.185], [9.499, 9.141, 9.857], [3.602, 4.684, 11.966], [1.452, 8.335, 6.651], [1.031, 9.946, 8.651], [2.707, 7.351, 10.328], [3.77, 0.759, 10.06], [5.306, 8.948, 6.169], [2.928, 5.955, 11.147], [7.419, 5.843, 12.763], [5.923, 6.235, 5.527], [10.247, 4.506, 8.837], [1.723, 9.815, 7.229], [6.281, 4.722, 6.098], [6.855, 5.044, 7.587], [4.933, 3.802, 6.17], [8.547, 2.899, 7.506], [9.44, 5.187, 6.433], [0.447, 2.175, 8.099], [0.943, 2.064, 6.53], [4.836, 10.209, 7.127], [4.856, 8.897, 11.966], [8.679, 2.844, 11.522], [3.459, 3.4, 17.154], [0.658, 9.202, 19.487], [0.59, 6.401, 24.6], [0.584, 8.843, 24.661], [9.339, 2.455, 24.238], [2.335, 6.45, 22.641], [4.085, 6.4, 24.598], [2.336, 1.203, 22.657], [2.335, 7.696, 24.23], [7.418, 4.095, 18.984], [1.355, 4.099, 15.568], [9.336, 9.175, 22.848], [5.967, 10.36, 18.411], [5.838, 2.455, 24.239], [4.093, 8.149, 17.642], [4.077, 4.374, 18.835], [8.617, 4.193, 14.464], [2.164, 6.554, 20.576], [5.833, 6.454, 22.64], [10.271, 2.047, 16.685], [0.588, 5.038, 23.123], [2.336, 3.921, 22.842], [7.587, 8.843, 24.663], [0.587, 3.6, 24.658], [7.72, 10.421, 20.971], [9.336, 7.699, 24.231], [7.638, 3.402, 17.144], [4.097, 5.618, 20.774], [5.528, 8.433, 20.011], [5.597, 3.16, 18.892], [0.475, 2.269, 19.885], [9.357, 6.438, 20.456], [4.086, 10.29, 23.139], [0.404, 6.385, 16.416], [9.339, 6.451, 22.644], [3.287, 4.302, 15.275], [7.588, 10.291, 23.141], [5.838, 3.926, 22.844], [7.588, 1.158, 24.616], [2.337, 2.453, 24.239], [0.586, 10.29, 23.14], [9.34, 3.921, 22.84], [7.59, 5.037, 23.12], [0.59, 1.156, 24.616], [4.085, 8.841, 24.659], [9.339, 1.229, 20.532], [4.088, 1.155, 24.615], [7.498, 5.206, 20.883], [2.355, 5.856, 18.571], [5.793, 5.83, 18.557], [8.203, 2.635, 19.909], [5.838, 9.179, 22.852], [7.59, 3.6, 24.654], [5.837, 1.207, 22.657], [5.836, 7.697, 24.23], [3.807, 6.024, 16.148], [7.525, 9.302, 19.371], [0.674, 0.033, 21.033], [4.086, 5.037, 23.122], [2.335, 9.176, 22.848], [0.451, 7.727, 20.834], [9.337, 1.202, 22.658], [2.597, 8.357, 19.808], [7.585, 6.403, 24.594], [3.893, 0.155, 20.918], [2.281, 1.447, 20.522], [0.61, 5.231, 20.889], [7.742, 7.692, 20.632], [4.086, 3.598, 24.655], [6.539, 3.872, 13.733], [4.156, 9.638, 19.204], [5.972, 6.624, 20.574], [0.661, 3.932, 18.155], [2.924, 3.221, 19.897], [2.36, 0.322, 18.766], [1.02, 8.718, 17.507], [7.114, 1.949, 14.87], [9.499, 7.934, 18.911], [6.306, 6.089, 14.957], [9.38, 10.384, 18.985], [5.647, 7.148, 16.693], [4.942, 3.273, 14.839], [3.858, 0.241, 15.629], [10.346, 7.49, 13.628], [2.61, 8.504, 15.256], [9.52, 7.746, 16.936], [7.858, 8.121, 14.082], [1.376, 0.297, 16.086], [2.607, 4.553, 13.27], [8.736, 2.641, 15.684], [5.504, 1.713, 16.747], [9.179, 5.238, 18.798], [0.206, 5.236, 13.748], [2.35, 7.273, 16.925]]}, "structure_after_r2SCAN": {"cell_angstrom": [10.5, 10.5, 30.0], "elements": "O Si O Si O O Si Si O Si O Si O O O O Si O O O O Si Si O O O Si O O O O O Si O O O O Si O O O O Si O O Si Si Si O O O Si O O Si O O O O O O Si Si O O O O O Si Si Si Si O Hf O O Hf O O O Hf Hf O O O Hf O Hf O Hf O O Hf O O O O Hf O O O O O Hf Hf O O Hf Hf O O Hf Hf O Hf O O Hf O O O O O O O O Hf O Hf O Hf O O O O O O Hf O O O Hf Hf Hf Ac O O O O O O O Sn O O O O Sn O Ac O Sn Ac O Ac Sn", "tags": "0011100001111100010101111001100101010111011010111111001101100000000000111122222221121211112122221211111121212222222221211112222111221212111121111111111111111111111111", "positions_angstrom": [[10.264, 2.8, 5.614], [2.263, 7.018, 7.159], [7.304, 7.82, 17.159], [9.218, 8.735, 13.902], [3.958, 9.51, 13.082], [3.798, 2.827, 8.404], [10.419, 5.594, 7.654], [8.931, 3.667, 6.123], [3.517, 6.931, 6.156], [3.88, 9.18, 14.69], [5.78, 1.98, 9.946], [4.158, 2.363, 9.893], [8.991, 4.48, 11.398], [5.63, 7.621, 12.452], [2.628, 7.058, 8.739], [5.298, 7.05, 7.98], [6.586, 6.3, 8.572], [9.299, 10.073, 12.994], [7.691, 7.498, 8.637], [8.913, 6.895, 10.834], [1.378, 5.684, 6.976], [-0.046, 0.671, 12.605], [6.575, 7.081, 13.642], [8.983, 2.359, 9.992], [0.579, 0.26, 11.16], [4.754, 1.205, 6.462], [3.985, 2.627, 6.799], [5.838, 9.946, 11.139], [1.009, 0.824, 13.767], [5.816, 10.239, 8.433], [1.142, 0.468, 6.245], [5.227, 8.305, 15.002], [9.658, 3.0, 8.684], [3.922, 8.344, 10.647], [2.437, 2.69, 6.251], [5.018, 4.803, 12.508], [10.167, 6.987, 8.431], [7.905, 5.707, 11.204], [3.502, 3.407, 10.913], [9.519, 9.201, 15.476], [7.506, 3.908, 5.337], [1.32, 8.216, 10.677], [5.392, 0.373, 9.891], [3.308, 9.922, 7.555], [9.684, 2.135, 12.47], [5.055, 7.336, 6.392], [0.534, 9.544, 10.113], [9.076, 7.662, 9.419], [6.717, 5.628, 10.083], [7.14, 2.901, 12.081], [9.476, 9.149, 9.834], [3.541, 4.704, 11.913], [1.452, 8.335, 6.651], [1.031, 9.946, 8.651], [2.675, 7.384, 10.31], [3.772, 0.762, 10.059], [5.306, 8.948, 6.169], [2.873, 5.997, 11.136], [7.382, 5.877, 12.733], [5.923, 6.235, 5.527], [10.247, 4.506, 8.837], [1.723, 9.815, 7.229], [6.281, 4.722, 6.098], [6.855, 5.044, 7.587], [4.933, 3.802, 6.17], [8.547, 2.899, 7.506], [9.44, 5.187, 6.433], [0.447, 2.175, 8.099], [0.943, 2.064, 6.53], [4.836, 10.209, 7.127], [4.826, 8.885, 11.868], [8.616, 2.87, 11.488], [3.339, 3.231, 16.989], [0.514, 9.118, 19.298], [0.399, 6.34, 24.377], [0.394, 8.782, 24.439], [9.148, 2.394, 24.016], [2.144, 6.389, 22.418], [3.894, 6.339, 24.376], [2.146, 1.141, 22.434], [2.144, 7.635, 24.008], [7.269, 4.047, 18.758], [1.199, 4.032, 15.458], [9.145, 9.114, 22.626], [5.794, 10.263, 18.219], [5.647, 2.394, 24.016], [3.937, 8.046, 17.449], [3.908, 4.246, 18.638], [8.53, 4.176, 14.367], [1.992, 6.453, 20.355], [5.642, 6.393, 22.418], [10.124, 1.928, 16.534], [0.398, 4.976, 22.9], [2.145, 3.859, 22.619], [7.396, 8.782, 24.441], [0.396, 3.538, 24.435], [7.538, 10.374, 20.756], [9.145, 7.637, 24.009], [7.545, 3.301, 16.952], [3.919, 5.519, 20.57], [5.339, 8.345, 19.83], [5.47, 3.097, 18.72], [0.333, 2.174, 19.697], [9.173, 6.393, 20.239], [3.896, 10.228, 22.917], [0.217, 6.324, 16.198], [9.148, 6.389, 22.422], [3.129, 4.163, 15.152], [7.397, 10.23, 22.919], [5.647, 3.864, 22.621], [7.397, 1.096, 24.394], [2.146, 2.391, 24.017], [0.396, 10.228, 22.917], [9.149, 3.86, 22.617], [7.399, 4.976, 22.898], [0.399, 1.094, 24.393], [3.894, 8.78, 24.437], [9.171, 1.157, 20.306], [3.897, 1.094, 24.392], [7.32, 5.141, 20.669], [2.191, 5.762, 18.351], [5.627, 5.749, 18.336], [8.15, 2.651, 19.692], [5.647, 9.118, 22.629], [7.399, 3.538, 24.431], [5.646, 1.145, 22.434], [5.645, 7.636, 24.008], [3.658, 5.897, 15.979], [7.351, 9.238, 19.161], [0.481, -0.05, 20.831], [3.895, 4.975, 22.9], [2.145, 9.114, 22.626], [0.292, 7.646, 20.636], [9.147, 1.14, 22.436], [2.444, 8.252, 19.631], [7.394, 6.341, 24.372], [3.72, 0.063, 20.718], [2.106, 1.358, 20.316], [0.411, 5.156, 20.658], [7.551, 7.623, 20.419], [3.895, 3.537, 24.433], [6.448, 3.9, 13.671], [3.988, 9.543, 19.008], [5.787, 6.542, 20.363], [0.425, 3.873, 17.975], [2.768, 3.123, 19.721], [2.165, 0.191, 18.587], [0.885, 8.576, 17.336], [7.044, 1.894, 14.66], [9.339, 7.894, 18.727], [6.254, 6.001, 14.87], [9.198, 10.323, 18.77], [5.498, 7.027, 16.562], [4.848, 3.236, 14.703], [3.786, 0.068, 15.536], [10.195, 7.555, 13.506], [2.486, 8.376, 15.06], [9.352, 7.671, 16.767], [7.692, 8.18, 13.983], [1.277, 0.192, 15.982], [2.518, 4.499, 13.173], [8.664, 2.562, 15.475], [5.45, 1.633, 16.549], [8.963, 5.27, 18.54], [0.09, 5.277, 13.616], [2.196, 7.163, 16.715]]}, "run_times": ["melt and quench of 2 cells with the learned potential PET-MAD, 64 runs (166 atoms): 2,729 to 7,114 s each on 4 vCPUs (AMD EPYC, Intel Xeon).", "r²SCAN relaxation, 127 runs (166 atoms): 375 to 3,554 s each on 16 vCPUs (AMD EPYC, Intel Xeon).", "HSE06 single point, 3 runs (166 atoms): 745 to 1,917 s each on 16 vCPUs (AMD EPYC, Intel Xeon)."]}